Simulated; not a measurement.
{"reaction": "HfF(NMe2)3 → Hf(NMe2)3 + F", "what": "Loss of F from tris(dimethylamido)fluorohafnium as a radical, in the gas", "ligands": {"NMe2": "dimethylamido"}, "about": "Each species is calculated as one uncharged molecule in vacuum, in its lowest form found, whatever its form in a real solid, liquid or vapour. Molecules are chosen to fill series, and some have never been made.", "series": ["Loss of F from MF(NMe2)3 as a radical, in the gas", "Loss of X from Hf(NMe2)3X as a radical, in the gas", "Loss of F from HfFZ3 as a radical, in the gas"], "method": {"program": "The DFT code, in Gaussian basis sets, with all electrons and scalar relativity (X2C).", "structures": "Shapes, conformers and spins were searched with the learned potential OrbMol-v2. The lowest few of each spin were then relaxed in PBE0-D3(BJ), which also gave the harmonic vibrations. That used x2c-TZVPPall on C and H, and the energies' basis on other atoms.", "energies": "Single points on those structures, each with a search for lower electronic states, in x2c-TZVPPall (quadruple zeta from K on) with added diffuse functions, and with no counterpoise correction. Open shells are unrestricted, and so is a singlet where that lowers it. Each species has the spin that is lowest in ωB97M-V, which is the main method. ωB97M(2) is a double hybrid. Its second-order term can fail badly for a partly filled d shell, above all in the first row.", "CCSD(T)": "On restricted Hartree–Fock orbitals, in x2c-TZVPPall, plus MP2's change on going to x2c-QZVPPall with added diffuse functions. Hf to Hg instead have cc-pwCVTZ-PP and cc-pwCVQZ-PP, with core potentials. The valence is correlated, with any shells just under it, and the rest is frozen. It isn't extrapolated to a complete basis.", "thermal_terms": "An ideal gas at 1 bar, of rigid rotors with PBE0-D3(BJ)'s unscaled harmonic vibrations. The entropy of modes under about 100 cm⁻¹ is damped by Grimme's formula. Only one conformer counts, so entropies and free energies of floppy molecules are rough. All the methods share these terms, and the spin–orbit shift.", "charges_and_bond_orders": "Intrinsic charges and spin populations come from the DFT code's own form of intrinsic atomic orbitals, and bond orders are Wiberg–Mayer indices in similar orbitals.", "spin_orbit_coupling": "Its shift is that of self-consistent two-component PBE0, in a triple-zeta basis with spin–orbit core potentials on heavy atoms. A light degenerate radical has its first-order lowering instead, and a free F, Cl or Br atom has its hydride's shift plus that lowering (an atom's from the DFT code's built-in PBE atom)."}, "check_against_measurements": "This reaction counts as unchecked, as the check had too few cases like it. On 30 measured transition metals' bond enthalpies (nearly all to F, Cl or methyl, and none of them to Zr or Hf), ωB97M-V is off by a mean of 18 kJ/mol (4.8%), and passes the marks that were set beforehand.", "check_of_the_search": "Of 139 random reactions that were searched again, with 2.5 times the effort and other random starts, 0 of 263 species and 2 of 32 saddles came out over 4 kJ/mol lower. The largest fall in a barrier was 41 kJ/mol (13%). The reaction enthalpies moved by a mean of 0.1 kJ/mol (0.04%). That leaves out 1 whose repeat hadn't ended.", "products_less_reactants": {"enthalpy_at_298_K_kJ_per_mol": {"ωB97M-V": 685.0, "PBE0-D3(BJ)": 663.0, "r²SCAN-D4": 675.0, "ωB97M(2)": 678.9, "CCSD(T)": 684.7}, "agreement": "The 5 values agree on its sign. They span 22 kJ/mol, or 3% of ωB97M-V's.", "its_parts_kJ_per_mol": {"ωB97M-V electronic energy": 689.8, "spin–orbit shift": -1.8, "PBE0-D3(BJ) zero-point energy": -5.6, "heating to 298 K": 2.6}, "PBE0-D3(BJ)_entropy_at_298_K_J_per_mol_K": 136, "ωB97M-V_Gibbs_energy_at_1_bar_kJ_per_mol": {"298 K": 645, "500 K": 616, "700 K": 588}, "D3(BJ)_dispersion's_part_of_PBE0's_value_kJ_per_mol": 4.9}, "the_broken_bond_in_PBE0-D3(BJ)": {"ligand": "F", "distances_Å": {"Hf–F": 1.934}, "bond_order": 0.74, "relaxed_force_constant_N_per_m": 345, "ligand's_intrinsic_charge_e": -0.55, "ligand's_Bader_charge_e": -0.76, "electronic_energy_to_part_the_unrelaxed_fragments_kJ_per_mol": 682, "their_relaxation_afterwards_kJ_per_mol": {"the rest": -14, "the ligand": 0}}, "ceilings_on_the_rate": {"method": "A rough ceiling, as no path was searched: the equilibrium constant, times the rate at which the two products would rejoin if every collision of hard spheres 5 Å across did so, and at most kT/h. A barrier to rejoining, a change of spin or the need to line up makes the real rate lower, perhaps by powers of ten. It's the forward rate alone, in the high-pressure limit, so a small molecule at a reactor's pressure can be far slower, and a surface far faster. The rates aren't checked against measurements, and an error of 10 kJ/mol changes one 8-fold at 300 °C. The methods share their entropies, whose error can be tenfold too, and isn't in the spread.", "200 °C": {"log10_of_the_rate_per_s": {"ωB97M-V": -58.5, "PBE0-D3(BJ)": -56.1, "r²SCAN-D4": -57.4, "ωB97M(2)": -57.8, "CCSD(T)": -58.5}, "spread_across_methods_in_powers_of_ten": 2.4, "in_ωB97M-V": {"set_by": "the products' parting", "ΔH_kJ_per_mol": 685, "log10_of_the_prefactor_of_exp(−ΔH/RT)_per_s": 17.2}}, "300 °C": {"log10_of_the_rate_per_s": {"ωB97M-V": -45.3, "PBE0-D3(BJ)": -43.3, "r²SCAN-D4": -44.4, "ωB97M(2)": -44.7, "CCSD(T)": -45.3}, "spread_across_methods_in_powers_of_ten": 2.0, "in_ωB97M-V": {"set_by": "the products' parting", "ΔH_kJ_per_mol": 685, "log10_of_the_prefactor_of_exp(−ΔH/RT)_per_s": 17.1}}, "400 °C": {"log10_of_the_rate_per_s": {"ωB97M-V": -36.0, "PBE0-D3(BJ)": -34.3, "r²SCAN-D4": -35.2, "ωB97M(2)": -35.5, "CCSD(T)": -36.0}, "spread_across_methods_in_powers_of_ten": 1.7, "in_ωB97M-V": {"set_by": "the products' parting", "ΔH_kJ_per_mol": 685, "log10_of_the_prefactor_of_exp(−ΔH/RT)_per_s": 17.1}}}, "species": [{"species": "HfF(NMe2)3", "name": "tris(dimethylamido)fluorohafnium", "formula": "C6H18FHfN3", "spin": "singlet", "starts_relaxed": {"by the learned potential": 32, "by DFT, until clearly higher": 1}, "in_PBE0-D3(BJ)": {"bonds_to_the_centre": [{"ligand": "F", "count": 1, "distances_Å": {"Hf–F": 1.934}, "bond_order": 0.74, "relaxed_force_constant_N_per_m": 345, "ligand's_intrinsic_charge_e": -0.55}, {"ligand": "NMe2", "count": 3, "distances_Å": {"Hf–N": 2.02}, "bond_order": 0.99, "relaxed_force_constant_N_per_m": 316, "ligand's_intrinsic_charge_e": -0.32}], "angles_degrees": {"F–Hf–N": [111], "N–Hf–N": [108]}, "centre's_charge_e": {"intrinsic": 1.49, "Bader": 2.51}, "dipole_moment_D": 1.97, "highest_filled_level_eV": -6.16, "orbital_gap_eV": 5.82, "zero_point_energy_kJ_per_mol": 645.1, "entropy_at_298_K_J_per_mol_K": 557, "strongest_harmonic_infrared_bands_[cm⁻¹,km/mol]": [[988, 374], [1213, 132], [1295, 156], [2972, 628], [3008, 250]], "atoms_Å": "Hf 0.000 0.000 0.000; F -1.298 0.844 -1.160; C 0.442 -3.124 0.082; N -0.398 -1.966 0.236; C -1.764 -2.312 0.557; H 0.486 -3.718 1.006; H 1.461 -2.826 -0.171; H 0.076 -3.790 -0.713; H -2.223 -2.939 -0.219; H -1.834 -2.856 1.510; H -2.387 -1.414 0.654; C 0.069 2.287 1.877; N 0.005 0.844 1.835; C -0.094 0.257 3.146; H -0.817 2.725 2.357; H 0.954 2.640 2.426; H 0.128 2.709 0.867; H -0.151 -0.830 3.074; H -0.985 0.610 3.684; H 0.778 0.507 3.767; C 3.092 0.629 -0.150; N 1.870 0.157 -0.747; C 2.037 -0.207 -2.136; H 3.877 -0.142 -0.172; H 3.490 1.509 -0.676; H 2.926 0.905 0.892; H 2.386 0.639 -2.745; H 2.761 -1.025 -2.259; H 1.091 -0.548 -2.572"}}, {"species": "Hf(NMe2)3", "name": "tris(dimethylamido)hafnium", "formula": "C6H18HfN3", "spin": "doublet", "⟨S²⟩_in_ωB97M-V": 0.752, "starts_relaxed": {"by the learned potential": 32, "by DFT, until clearly higher": 1}, "in_PBE0-D3(BJ)": {"bonds_to_the_centre": [{"ligand": "NMe2", "count": 3, "distances_Å": {"Hf–N": 2.024}, "bond_order": 1.01, "relaxed_force_constant_N_per_m": 302, "ligand's_intrinsic_charge_e": -0.33}], "angles_degrees": {"N–Hf–N": [120]}, "centre's_charge_e": {"intrinsic": 0.98, "Bader": 1.86}, "centre's_intrinsic_spin_population": 1.04, "dipole_moment_D": 0.32, "highest_filled_level_eV": -4.0, "orbital_gap_eV": 3.04, "zero_point_energy_kJ_per_mol": 639.5, "entropy_at_298_K_J_per_mol_K": 534, "strongest_harmonic_infrared_bands_[cm⁻¹,km/mol]": [[984, 354], [1293, 151], [2971, 678], [3010, 225], [3069, 131]], "atoms_Å": "Hf 0.000 0.000 0.000; C 2.575 1.302 -0.858; N 1.780 0.101 -0.957; C 2.414 -0.897 -1.779; H 2.723 1.781 -1.837; H 3.569 1.097 -0.437; H 2.100 2.036 -0.198; H 3.382 -1.215 -1.366; H 2.600 -0.523 -2.796; H 1.783 -1.784 -1.875; C -2.120 1.656 1.350; N -0.992 1.705 0.450; C -0.739 3.041 -0.024; H -1.969 2.306 2.224; H -3.052 1.972 0.860; H -2.275 0.643 1.735; H 0.094 3.054 -0.732; H -1.612 3.456 -0.546; H -0.493 3.728 0.798; C -0.179 -3.003 0.102; N -0.945 -1.782 0.170; C -2.350 -2.036 0.350; H 0.892 -2.793 0.006; H -0.301 -3.609 1.011; H -0.474 -3.627 -0.754; H -2.553 -2.567 1.292; H -2.920 -1.104 0.363; H -2.756 -2.652 -0.465"}}, {"species": "F", "name": "fluorine atom", "formula": "F", "smiles": "[F]", "spin": "doublet", "⟨S²⟩_in_ωB97M-V": 0.752}], "run_times": ["search over shapes, conformers and spins, with the learned potential OrbMol-v2, 2 runs (28 to 29 atoms): 212 to 228 s each on 4 vCPUs (AMD EPYC).", "PBE0-D3(BJ) relaxations and vibrations, in the DFT code, 2 runs (28 to 29 atoms): 212 to 367 s each on 16 vCPUs (AMD EPYC).", "single points in four functionals, with PBE0's charges and bond orders, in the DFT code, 2 runs (28 to 29 atoms): 120 to 234 s each on 16 vCPUs (AMD EPYC).", "PBE0-D3(BJ) relaxations and vibrations, in the DFT code (1 atoms): 4 s on 4 vCPUs (AMD EPYC).", "single points in four functionals, with PBE0's charges and bond orders, in the DFT code (1 atoms): 3 s on 4 vCPUs (AMD EPYC).", "PBE0 single points without and with spin–orbit coupling, in the DFT code, 2 runs (28 to 29 atoms): 22 to 122 s each on 8 vCPUs (AMD EPYC).", "CCSD(T) in a triple-zeta basis, and MP2 in a quadruple-zeta one, in the DFT code (29 atoms): 61 s on one H200.", "CCSD(T) in a triple-zeta basis, and MP2 in a quadruple-zeta one, in the DFT code (28 atoms): 174 s on one H100.", "PBE0 single points without and with spin–orbit coupling, in the DFT code (2 atoms): 3 s on 4 vCPUs (AMD EPYC).", "CCSD(T) in a triple-zeta basis, and MP2 in a quadruple-zeta one, in the DFT code (1 atoms): 4 s on 4 vCPUs (AMD EPYC).", "PBE0-D3(BJ) single points of the two unrelaxed fragments, in the DFT code (28 atoms): 46 s on 8 vCPUs (AMD EPYC)."]}